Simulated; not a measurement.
{"formula": "Ac2ScCrO6", "space_group": "P2_1/c", "property": "effective masses", "method": {"name": "r²SCAN+U without spin–orbit coupling or phonons, as the bare bands' conductivity masses, averaged over each edge's carriers at 300 K", "program": "The DFT code and BoltzTraP2 26.3.1"}, "notes": ["A carrier's mass is the harmonic mean over directions.", "The distance to the next band is the least at one k-point, among the states within 0.1 eV of the edge.", "The masses are averaged over magnetic domains.", "The moments are held in their order, which a real crystal may have lost at 300 K. Another order, even of nearly the same energy, can halve or double a heavy mass.", "These masses can depend strongly on the U, and with the same U two codes differed by a quarter in one of our tests. Real carriers in such a crystal may hop as small polarons, which are left out.", "The remaining notes are on the crystal's structure and ground state.", "In our tests on oxides, the gap in r²SCAN with a U missed measured ones by 0.5 eV on average, and was about as often too wide as too narrow.", "r²SCAN+U can choose the wrong magnetic order, or give one to a crystal that really has none."], "caution": "Some of these results are doubtful; see the notes after them.", "values": {"electron_mass_mₑ": 1.2, "electron_masses_by_direction_mₑ": {"normal to the ab plane": 0.72, "along b": 1.9, "along a": 1.9}, "electron_density_of_states_mass_mₑ": 1.8, "effective_density_of_conduction_states_at_300_K_per_cm3": 6.1e+19, "distance_to_the_next_conduction_band_of_its_spin_eV": 0.01, "hole_mass_mₑ": 5.1, "hole_masses_by_direction_mₑ": {"normal to the ab plane": 3.4, "along b": 6.8, "along a": 6.8}, "hole_density_of_states_mass_mₑ": 6.4, "effective_density_of_valence_states_at_300_K_per_cm3": 4e+20, "distance_to_the_next_valence_band_of_its_spin_eV": 0.04}, "structure": {"cell": {"a": 5.724, "b": 5.676, "c": 9.85, "beta": 125.38}, "sites": [["Sc", "2a", 0, 0, 0], ["Cr", "2d", 0.5, 0, 0.5], ["Ac", "4e", 0.2546, 0.0102, 0.7507], ["O", "4e", 0.194, 0.0048, 0.2555], ["O", "4e", 0.2758, 0.7319, 0.033], ["O", "4e", 0.3017, 0.2415, 0.0328]], "relaxed_in": "r²SCAN+U (U = 1 eV on Cr)", "starting_structure": "a calculated one from the Alexandria database"}, "ground_state": {"method": "r²SCAN+U", "program": "dft", "energy_above_hull_meV_per_atom": 0, "magnetic_order": "antiferromagnetic"}, "notes_on_the_results": {"notes": ["The magnetic cell is twice as large as the crystal's primitive cell. That folds the bands, so the next band can be the same one, brought from another wavevector."], "on_the_method": {"known_error": "We have no test on magnets or on bands as narrow as its holes', whose masses depend strongly on the functional and the U, and whose real carriers often hop as small polarons."}}, "run_times": {"this_property": ["r²SCAN+U single point with band energies, 9 runs (40 atoms, 96 k-points, spin-polarised): from 4.3 min (bands at 50 k-points) to 19 min (bands at 160 k-points) on 16 vCPUs (Intel Xeon), summing to 80 min.", "BoltzTraP2, band interpolation and Boltzmann transport (40 atoms, 26 bands, 612 irreducible k-points): 48 s on 4 vCPUs (AMD EPYC).", "Together these used 21 vCPU-hours."]}}